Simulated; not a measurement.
{"formula": "ScNiZn5", "space_group": "P4/mmm", "property": "orbital make-up of the electronic states", "method": {"name": "r²SCAN, with Löwdin's projections of the states", "program": "our DFT code", "known_error": "In our tests on 61 crystals, our DFT code and VASP agreed within 0.05 eV on a centre and 1 point on a share nine times in ten, but another choice of orbitals often changes a share by 10 to 60% of itself, and typically moves a centre by 0.1 eV, or by 0.3 for an early metal's d and 0.7 for a metal's p."}, "notes": ["Our DFT code projects the states on free atoms' orbitals, made orthogonal by Löwdin's method, and our own script averages over energy, so counts and shares are approximate.", "A shell's centre is the mean energy of the middle 80% of its filled states, over all its element's atoms, and its marks are the means around their 10% and 90% points. Its count includes its share of the bonds, so a formally empty shell has one too.", "In our tests against measurement (in arXiv:1505.05245 and arXiv:2007.11150), r²SCAN put the d states of Zn and Cd 1.6 to 3.2 eV too high.", "Energies are from the Fermi level, and states are counted down to −12 eV, or −17 for Sc 3d and Zn 3d. A shell may have gaps between its marks, so its centre is a mean and needn't be a level. Weight in a distant band can pull a mark far out, and the centre too.", "Densities of states are of both spins, and are converged to about 5%, except beside narrow peaks and in dips. Those at the Fermi level are averaged over about 0.1 eV, so beside a steep edge they take in its tail.", "The d shell of Sc is wide enough to take in part of the neighbours' states, so its weight in the filled states and at the Fermi level can be too high."], "caution": "Some of these results are doubtful; see the notes after them.", "values": {"filled_shells": {"Sc 3d": {"electrons_per_atom": 2.4, "centre_eV": -1.68, "lower_mark_eV": -5.7, "upper_mark_eV": -0.2}, "Ni 3d": {"electrons_per_atom": 9.1, "centre_eV": -1.78, "lower_mark_eV": -2.9, "upper_mark_eV": -1.0}, "Zn 3d": {"electrons_per_atom": 10.0, "centre_eV": -7.22, "lower_mark_eV": -7.7, "upper_mark_eV": -6.8}}, "states_at_the_fermi_level_per_eV_per_atom": 0.48, "mean_states_per_eV_per_atom_in_ranges_from_the_fermi_level": {"−1.5 to 0 eV": 0.63, "−0.3 to 0 eV": 0.5, "0 to 0.3 eV": 0.48, "0 to 1.5 eV": 0.38}, "shares_at_the_fermi_level_percent": {"Sc 3d": 39, "Ni 3d": 13, "Zn 3d": 2, "the rest": 47}, "states_at_the_fermi_level_per_eV_per_atom_of_its_element": {"Sc 3d": 1.33, "Ni 3d": 0.42, "Zn 3d": 0.01}}, "structure": {"cell": {"a": 4.152, "c": 6.29}, "sites": [["Sc", "1a", 0, 0, 0], ["Ni", "1b", 0, 0, 0.5], ["Zn", "1c", 0.5, 0.5, 0], ["Zn", "4i", 0, 0.5, 0.2975]], "relaxed_in": "r²SCAN", "starting_structure": "a calculated one from the Alexandria database"}, "ground_state": {"method": "r²SCAN", "program": "our DFT code", "energy_above_hull_meV_per_atom": 68, "magnetic_order": "none"}, "notes_on_the_results": {"notes": ["Within 1.5 eV of the Fermi level the density of states, per eV and atom and averaged over about 0.1 eV, is highest (1.36) at the lower end of that range. Within 1.5 eV of the Fermi level it is lowest (0.29) at the upper end of that range.", "The rest of the states lies in shells that aren't named, such as most elements' outer s, or in no orbital, as between the atoms. At the Fermi level it is so large that the named shells are a poor description. Most metals' empty p shells aren't projected on, so their neighbours' counts and shares take in part of that weight."]}, "run_times": {"this_property": ["Our DFT code, r²SCAN single point with density of states (7 atoms, 486 k-points, 2,816-point k-mesh for the density of states): 40 s on 4 vCPUs (AMD EPYC)."]}}